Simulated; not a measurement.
{"formula": "HgSn2Br4", "space_group": "Cc", "property": "orbital make-up of the electronic states", "method": {"name": "r²SCAN+rVV10, with Löwdin's projections of the states", "program": "our DFT code", "known_error": "In our tests on 61 crystals, our DFT code and VASP agreed within 0.05 eV on a centre and 1 point on a share nine times in ten, but another choice of orbitals often changes a share by 10 to 60% of itself, and typically moves a centre by 0.1 eV, or by 0.3 for an early metal's d and 0.7 for a metal's p."}, "notes": ["Our DFT code projects the states on free atoms' orbitals, made orthogonal by Löwdin's method, and our own script averages over energy, so counts and shares are approximate.", "A shell's centre is the mean energy of the middle 80% of its filled states, over all its element's atoms, and its marks are the means around their 10% and 90% points. Its count includes its share of the bonds, so a formally empty shell has one too.", "Energies are from the valence-band top, and states are counted down to −17 eV. A shell may have gaps between its marks, so its centre is a mean and needn't be a level. Weight in a distant band can pull a mark far out, and the centre too.", "The shares of the highest filled and the lowest empty state are means over any states that are degenerate with them. Those within 0.3 eV can differ, since a flatter band nearby can outweigh that state.", "The rest of the states lies in shells that aren't named, such as most elements' outer s, or in no orbital, as between the atoms. Most metals' empty p shells aren't projected on, so their neighbours' counts and shares take in part of that weight.", "These states are calculated without spin–orbit coupling, which would split Br 4p, Hg 5d and Sn 5p.", "The remaining notes are on the crystal's structure and ground state.", "The gap of a halide in r²SCAN+rVV10 is typically 25 to 35% too narrow, by our tests."], "structure": {"cell": {"a": 11.047, "b": 11.584, "c": 8.192, "beta": 113.98}, "sites": [["Hg", "4a", 0, 0.03, 0], ["Sn", "4a", -0.0111, 0.4843, 0.2233], ["Sn", "4a", 0.3528, 0.3181, 0.9051], ["Br", "4a", -0.0093, 0.2549, 0.7532], ["Br", "4a", 0.0507, 0.237, 0.2872], ["Br", "4a", 0.2007, 0.4891, 0.0746], ["Br", "4a", 0.2828, 0.0432, 0.8471]], "relaxed_in": "r²SCAN+rVV10", "starting_structure": "a calculated one from the Alexandria database"}, "values": {"filled_shells": {"Hg 5d": {"electrons_per_atom": 10.0, "centre_eV": -5.67, "lower_mark_eV": -5.9, "upper_mark_eV": -5.5}, "Sn 5s": {"electrons_per_atom": 2.0, "centre_eV": -5.51, "lower_mark_eV": -7.8, "upper_mark_eV": -0.7}, "Sn 5p": {"electrons_per_atom": 1.6, "centre_eV": null, "lower_mark_eV": null, "upper_mark_eV": -1.5}, "Br 4p": {"electrons_per_atom": 5.4, "centre_eV": -2.78, "lower_mark_eV": -4.8, "upper_mark_eV": -1.3}}, "shares_within_0.3_eV_of_the_valence_band_top_percent": {"Br 4p": 53, "Sn 5s": 19, "Sn 5p": 8, "the rest": 19}, "shares_within_0.3_eV_of_the_conduction_band_bottom_percent": {"Sn 5p": 68, "Br 4p": 7, "Hg 5d": 1, "the rest": 24}, "shares_of_the_highest_filled_state_percent": {"Br 4p": 52, "Sn 5s": 18, "Sn 5p": 8, "the rest": 21}, "shares_of_the_lowest_empty_state_percent": {"Sn 5p": 70, "Br 4p": 5, "Hg 5d": 1, "the rest": 25}}, "ground_state": {"method": "r²SCAN+rVV10", "program": "our DFT code", "energy_above_hull_meV_per_atom": 81, "magnetic_order": "none"}, "notes_on_the_results": {"notes": ["Part of Sn 5p lies far down, among the s bands, which pull its lower mark down to −13.3 eV, and can pull its centre too, which comes out at −4.23 eV, so neither is given as a value.", "The remaining notes are on the crystal's structure and ground state.", "The crystal's strongest bonds, judged by their lengths, formed chains before its relaxation, and now form a three-dimensional network."]}, "run_times": {"this_property": ["Our DFT code, r²SCAN+rVV10 single point with density of states (14 atoms, 4×4×4 k-mesh, 8×8×8 k-mesh for the density of states): 3.4 min on 16 vCPUs (Intel Xeon)."]}}